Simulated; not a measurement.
{"formula": "Mo3Se2S4", "space_group": "P-6m2", "property": "refractive index and optical absorption", "method": {"name": "r²SCAN+rVV10 by independent particles, moved to HSE06's gap, without excitons, local fields, phonons or spin–orbit coupling", "program": "dft", "known_error": "In our tests on 54 crystals with direct gaps over 1.2 eV, it missed the refractive index measured below the gap by 3% on average, while Abbe numbers were about a quarter too high, and absorption near the edge was often only half the measured."}, "notes": ["Local fields would lower the index and the absorption most for light polarised perpendicular to its layers. In our tests on four layered semiconductors, that index less the one within the layers was 0.2 to 0.6 too high, so a large birefringence may be half the real one, and a small one many times too small or of the wrong sign.", "The onsets share the error of HSE06's gap. In our tests on 150 semiconductors to which it gave 1 to 4 eV, HSE06 missed the measured gap by 0.3 eV on average, and was up to about 1 eV too narrow in ionic ones."], "caution": "Some of these results are doubtful; see the notes after them.", "structure": {"cell": {"a": 3.214, "c": 19.584}, "sites": [["Mo", "1a", 0, 0, 0], ["Mo", "2h", "1/3", "2/3", 0.3269], ["Se", "2h", "1/3", "2/3", 0.0863], ["S", "2g", 0, 0, 0.2481], ["S", "2g", 0, 0, 0.4057]], "relaxed_in": "r²SCAN+rVV10", "starting_structure": "a calculated one from the Alexandria database"}, "values": {"refractive_index_at_long_wavelengths": 3.49, "electronic_permittivity": 12.2, "refractive_index_at_589_nm": 4.38, "refractive_index_at_589_nm_by_polarisation": {"across c": 4.87, "along c": 3.21}, "birefringence_at_long_wavelengths": 0.808, "birefringence_at_589_nm": 1.652, "abbe_number": null, "onset_of_direct_absorption_at_1_per_μm_eV": 1.91, "onset_above_band_gap_eV": 0.7, "onset_of_direct_absorption_at_10_per_μm_eV": 2.14, "direct_absorption_at_589_nm_per_μm": 8.7, "efficiency_of_an_ideal_solar_cell_0.5_μm_thick_by_direct_absorption_percent": 15.1}, "ground_state": {"method": "r²SCAN+rVV10", "program": "dft", "energy_above_hull_meV_per_atom": 20, "magnetic_order": "none"}, "notes_on_the_results": {"notes": ["Every transition is moved up by 0.27 eV, which makes the least direct gap 1.21 eV, as in HSE06. That is also its band gap.", "The transition across r²SCAN+rVV10's least direct gap, at H, is weak: its Kane energy 2|p|²/m is 0.02 eV, as a mean over polarisations (0.02 across c and 0.00 along c). That is summed over the 2 transitions within about 0.03 eV of the lowest. The first transition at that point whose mean Kane energy is 1 eV or more lies 0.73 eV higher.", "Direct absorption that is under 1 per μm, but can still matter in a thick piece, begins at the least direct gap of 1.21 eV.", "Some polarisation reaches 1 per μm at 1.90 eV, and at 2.44 eV all of them do, a spread of 0.54 eV. By axis, it is first reached at 1.90 eV across c and 2.44 eV along c.", "Up to 8 eV, the mean ε₂, smoothed by 0.1 eV, has peaks of 20 at 3.1 eV and 13 at 5.7 eV.", "Light of 589 nm lies above the direct gap, so the index there is the real part of a complex one, which we haven't tested and which can change fast with the wavelength. The mean index rises by 0.2121 from 656 to 486 nm, for an Abbe number of 16.0, which doesn't count, since the crystal absorbs at or near those wavelengths.", "Sunlight (AM1.5G) offers 39.5 mA/cm² above the band gap of 1.21 eV, of which a film 500 nm thick on a mirror, with no reflection at its front, absorbs 18.4. With only the radiative loss of a perfect absorber with that gap, a film's efficiency would be 15.1%.", "The remaining notes are on the crystal's structure and ground state.", "At its size, the gap in r²SCAN+rVV10 is typically 20 to 40% too narrow, by our tests, and can be under half the real one."]}, "run_times": {"this_property": ["HSE06 single point with band energies (9 atoms, 162 k-points, bands at 2 k-points): 56 s on 16 vCPUs (AMD EPYC).", "HSE06 single point (9 atoms, 162 k-points): 24 s on 16 vCPUs (AMD EPYC).", "r²SCAN+rVV10 single point with independent-particle optics (9 atoms, 242 k-points, 99 bands, k·p interpolation between the k-points): 49 s on 4 vCPUs (AMD EPYC).", "r²SCAN+rVV10 single point with independent-particle optics (9 atoms, 242 k-points, 1 k-point for the optics, 29 empty bands): 24 s on 4 vCPUs (AMD EPYC).", "Together these used 26 vCPU-minutes."]}}